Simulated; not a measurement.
{"formula": "Gd3YO6", "space_group": "R-3", "property": "dielectric response", "method": {"name": "r²SCAN finite displacements for the vibrations and the Born charges, by forces and Berry phases, and HSE06 perturbation theory for the electronic permittivity, at 0 K, in its magnetic order", "program": "dft", "known_error": "In our tests of this method on magnetic insulators in which HSE06 gave a value, most of them with a U, the electronic permittivity was typically 5% from the measured one (12 crystals, whose mean errors reached 10%), and the static one typically 7% (15, many measured at room temperature, whose mean errors reached 21%)."}, "notes": ["Perturbation theory here doesn't take r²SCAN with spin, so the electronic permittivity is HSE06's, on the same structure.", "The indices and the reflectance, at normal incidence, hold well below the gap and above the vibrations, and the polarisability is by Clausius and Mossotti's relation. A single permittivity is a mean over directions, and the single index and the reflectance follow from the mean electronic permittivity. The principal indices are listed lowest first, and the birefringence is their spread.", "Tensors have x along a and y in the plane of a and b, and a Born tensor is that of the atom at its site's listed position, with a row for each direction of the field. An element's sites are numbered in the structure's order.", "The listed frequencies are harmonic, at Γ and transverse, with each degenerate set given once. Stability away from Γ wasn't calculated.", "The remaining notes are on the crystal's structure and ground state.", "The gap in r²SCAN is typically 20 to 30% too narrow, by our tests.", "r²SCAN can choose the wrong magnetic order, or give one to a crystal that really has none."], "values": {"static_permittivity": 13.2, "electronic_permittivity": 3.68, "ionic_permittivity": 9.51, "refractive_index": 1.92, "principal_refractive_indices": [1.91, 1.924, 1.924], "birefringence": 0.015, "reflectance_below_the_gap": 0.099, "electronic_polarisability_Å3_per_formula_unit": 17.6, "static_permittivity_tensor": [[13.8, 0, 0], [0, 13.8, 0], [0, 0, 12.0]], "electronic_permittivity_tensor": [[3.7, 0, 0], [0, 3.7, 0], [0, 0, 3.65]], "born_charges_e": [{"site": "Gd", "mean": 3.74, "tensor": [[4.11, 0.12, 0.17], [0.15, 3.48, 0.04], [0.18, -0.11, 3.62]]}, {"site": "Y1", "mean": 3.79, "tensor": [[3.36, 0, 0], [0, 3.36, 0], [0, 0, 4.65]]}, {"site": "Y2", "mean": 3.79, "tensor": [[4.2, 0.13, 0], [-0.13, 4.2, 0], [0, 0, 2.98]]}, {"site": "O1", "mean": -2.51, "tensor": [[-2.74, 0.08, -0.1], [0.07, -2.88, 0.24], [-0.13, 0.27, -1.91]]}, {"site": "O2", "mean": -2.49, "tensor": [[-2.21, -0.05, -0.03], [-0.02, -2.28, 0.27], [0.08, 0.29, -2.98]]}], "infrared_active_frequencies_cm-1": [77, 90, 119, 132, 172, 206, 216, 238, 257, 292, 299, 304, 317, 336, 364, 381, 429, 446, 525, 548], "permittivity_that_each_adds": [0.0, 0.02, 0.03, 0.02, 0.03, 0.08, 0.64, 0.09, 1.58, 0.46, 0.56, 3.22, 0.99, 0.39, 0.56, 0.5, 0.08, 0.2, 0.05, 0.04], "other_optical_frequencies_cm-1": [112, 126, 132, 150, 180, 196, 268, 280, 329, 342, 347, 352, 380, 418, 469, 553, 570, 605], "highest_polar_longitudinal_frequency_cm-1": 614}, "structure": {"cell": {"a": 9.727, "c": 11.405}, "sites": [["Gd", "18f", 0.0386, 0.2658, 0.2096], ["Y", "3a", 0, 0, 0], ["Y", "3b", 0, 0, 0.5], ["O", "18f", 0.0279, 0.1868, 0.8719], ["O", "18f", 0.0269, 0.2168, 0.4036]], "relaxed_in": "r²SCAN", "starting_structure": "a calculated one from the Materials Project"}, "ground_state": {"method": "r²SCAN", "program": "dft", "energy_above_hull_meV_per_atom": 15, "magnetic_order": "antiferromagnetic"}, "notes_on_the_results": {"notes": ["Of the 9.51 that the ions add to the mean permittivity, 3.22 comes from the vibration at 304 cm⁻¹ (kinetic energy 85% O), 1.58 from that at 257 cm⁻¹ (74% O, 15% Y and 11% Gd) and 0.99 from that at 317 cm⁻¹ (93% O). The lowest vibration that adds 0.1 or more is at 216 cm⁻¹ (48% Y, 28% Gd and 24% O), and adds 0.64. The polar vibrations' mean frequency, weighted by what each adds and taken over inverse squares, is 293 cm⁻¹. That leaves out those under 206 cm⁻¹, which together add only 0.09.", "The lowest optical vibration's kinetic energy is 76% Gd, 13% Y and 12% O, and the highest one's 99% O.", "The structure's symmetry forbids piezoelectricity.", "For comparison, the crystal was relaxed again and calculated wholly in PBEsol. Its volume there is 2.2% smaller. That gives a mean electronic permittivity of 4.39 and a static one of 14.3, with the lowest vibration at 75 cm⁻¹. That relaxation, and any run in PBEsol with phonons or Berry phases, count in this record's times, but not in its values."]}, "run_times": {"this_property": ["r²SCAN finite-difference Γ-point phonons with their ground state (20 atoms, 32 k-points, spin-polarised): 7.6 min on 16 vCPUs (AMD EPYC).", "r²SCAN single point with Berry-phase polarisation, 21 runs (20 atoms, 4×4×4 k-mesh, spin-polarised): 76 s to 3.6 min each on 16 vCPUs, summing to 39 min.", "HSE06 single point (20 atoms, 3×3×3 k-mesh, spin-polarised): 56 s on 16 vCPUs (AMD EPYC).", "HSE06 DFPT permittivity and Born charges with their ground state (20 atoms, 3×3×3 k-mesh, spin-polarised): 10 min on 32 vCPUs (AMD EPYC).", "PBEsol single point (20 atoms, 32 k-points, spin-polarised): 21 s on 4 vCPUs (AMD EPYC).", "PBEsol single point (20 atoms, 128 k-points, spin-polarised): 12 s on 16 vCPUs (AMD EPYC).", "PBEsol relaxation (20 atoms, 32 k-points, spin-polarised, 5 steps): 10 s on 16 vCPUs (AMD EPYC).", "PBEsol single point with band energies, 2 runs (20 atoms, 128 k-points, spin-polarised): 19 s (bands at 10 k-points) and 38 s (bands at 55 k-points) on 16 vCPUs (AMD EPYC).", "PBEsol DFPT Γ-point phonons, permittivity and Born charges with their ground state (20 atoms, 32 k-points, 144-point k-mesh for the field's response in a reduced basis, spin-polarised): 15 min on 16 vCPUs (AMD EPYC).", "Together these used 22 vCPU-hours."]}}